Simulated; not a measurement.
{"formula": "FrNiNbO2F4", "space_group": "C2", "property": "electric field gradients and quadrupole couplings", "method": {"name": "r²SCAN+U (U = 2.4 eV on Ni)", "program": "our DFT code", "known_error": "In our tests on 74 crystals, none a known magnet or with a U, 83 quadrupole couplings lay typically 10% from the measured ones, but small ones can be far off, and in four salts with nearly degenerate d orbitals Fe's Mössbauer splittings were mostly 1.6 to 3 times too large."}, "notes": ["The gradients are for atoms at rest. Vzz is the tensor's principal value of largest size. A coupling is the size of eQVzz/h, for the isotope's tabulated quadrupole moment Q (Stone, IAEA, INDC(NDS)-0833, 2021). A site's number counts its element's sites in the structure's order.", "The gradient at Ni is less sure than the known error says. In our repeats of gradients over 0.3 × 10²¹ V/m² that passed our other checks, our DFT code's and VASP's sizes differed by over a quarter at 17 of 48 sites of Ni and 12 of 44 of Ir, against 4% of all others.", "We haven't compared a gradient at Fr1 and Fr2 with measurement, so the known error doesn't cover it.", "The gradients are those of the magnetic state, whose order, uneven filling of the orbitals or slight distortion can give a site a gradient or an asymmetry that the structure's symmetry forbids. Where it makes a site's atoms differ, the largest is given. An NQR line leaves out the hyperfine field of that order, which would split it.", "The values leave out spin–orbit coupling.", "The remaining notes are on the crystal's structure and ground state.", "Nearly all the compounds of Fr from which the hull is built are copies of like elements' compounds, so a missing competing phase is likelier than usual.", "In our tests on five chlorides and bromides, the gap in r²SCAN with a U was up to 1.5 eV too narrow. We have tested no fluoride, whose gap may be several eV too narrow.", "r²SCAN+U can choose the wrong magnetic order, or give one to a crystal that really has none."], "caution": "Some of these results are doubtful; see the notes after them.", "values": {"sites": {"Fr1": {"Vzz_1e21_V_per_m2": 3.94, "asymmetry": 0.4}, "Fr2": {"Vzz_1e21_V_per_m2": 5.24, "asymmetry": 0.28}, "Ni": {"Vzz_1e21_V_per_m2": 5.13, "asymmetry": 0.03, "isotope": "61Ni", "quadrupole_coupling_size_MHz": 20.1, "highest_NQR_line_MHz": 10.0}, "Nb": {"Vzz_1e21_V_per_m2": 13.6, "asymmetry": 0.69, "Vzz_axis": "at 88° to its shortest bond (to O)", "isotope": "93Nb", "quadrupole_coupling_size_MHz": 106, "highest_NQR_line_MHz": 16.9}, "O1": {"Vzz_1e21_V_per_m2": -1.13, "asymmetry": 0.92, "isotope": "17O", "quadrupole_coupling_size_MHz": 0.699, "highest_NQR_line_MHz": 0.187}, "O2": {"Vzz_1e21_V_per_m2": 1.12, "asymmetry": 0.41, "isotope": "17O", "quadrupole_coupling_size_MHz": 0.694, "highest_NQR_line_MHz": 0.202}, "O3": {"Vzz_1e21_V_per_m2": -2.62, "asymmetry": 0.82, "isotope": "17O", "quadrupole_coupling_size_MHz": 1.62, "highest_NQR_line_MHz": 0.442}, "F1": {"Vzz_1e21_V_per_m2": 9.04, "asymmetry": 0.39}, "F2": {"Vzz_1e21_V_per_m2": 9.39, "asymmetry": 0.34}, "F3": {"Vzz_1e21_V_per_m2": 7.13, "asymmetry": 0.27}, "F4": {"Vzz_1e21_V_per_m2": 6.97, "asymmetry": 0.38}, "F5": {"Vzz_1e21_V_per_m2": 7.43, "asymmetry": 0.31}}}, "structure": {"cell": {"a": 10.442, "b": 10.627, "c": 7.437, "beta": 134.89}, "sites": [["Fr", "2a", 0, 0, 0], ["Fr", "2b", 0, 0.2562, 0.5], ["Ni", "4c", 0.0006, 0.6228, 0.7513], ["Nb", "4c", 0.2429, 0.3811, 0.2605], ["O", "2a", 0, 0.3112, 0], ["O", "2b", 0, 0.9138, 0.5], ["O", "4c", 0.1891, 0.4993, 0.3673], ["F", "2a", 0, 0.6935, 0], ["F", "2b", 0, 0.5572, 0.5], ["F", "4c", 0.1998, 0.7441, 0.8868], ["F", "4c", 0.2003, 0.4923, 1.0045], ["F", "4c", 0.2027, 0.7465, 0.5064]], "relaxed_in": "r²SCAN+U (U = 2.4 eV on Ni)", "starting_structure": "a guess, made by putting other elements into another crystal's structure, with its cell estimated from like compounds, by learned potentials and a fit to DFT's volumes"}, "ground_state": {"method": "r²SCAN+U", "program": "our DFT code", "energy_above_hull_meV_per_atom": 0, "magnetic_order": "antiferromagnetic"}, "notes_on_the_results": {"notes": ["By Löwdin's projections, Nb's d orbitals hold 2.96 electrons, and dxy + dx²−y² − (dxz + dyz)/2 − dz² is +0.21, with z along the axis of Vzz. These counts move charge from anions to cations, so they compare only between sites with like neighbours, and to about 0.03 electron. A positive imbalance makes Vzz more positive, but uneven p orbitals, which aren't counted, often outweigh it.", "Where the asymmetry is near 1, Vzz's sign and axis say little."]}, "run_times": {"this_property": ["Our DFT code, r²SCAN+U single point with electric field gradients (36 atoms, 64 k-points, spin-polarised): 85 s on 16 vCPUs (Intel Xeon).", "Our DFT code, r²SCAN+U single point (36 atoms, 64 k-points, spin-polarised): 2.3 min on 16 vCPUs (Intel Xeon).", "Together these used 60 vCPU-minutes."]}}